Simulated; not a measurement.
{"formula": "Ag2Cu2O3", "space_group": "I4_1/amd", "property": "infrared spectrum", "method": {"name": "r²SCAN, from the harmonic vibrations at Γ and the Born charges, with those charges from Berry phases, and with the electronic permittivity in PBEsol+U (U = 7 eV on Cu)", "program": "dft", "known_error": "In our tests of r²SCAN on 200 measured infrared and Raman lines of 41 crystals, half of the frequencies were within 1.6% and nine in ten within 7%, soft ones worst, but no intensity was compared with a measurement; none of those tests was on a magnet."}, "notes": ["Only a few kinds of bond are examined in naming a mode's motion, so it may also stretch others.", "The magnetic order has less symmetry than the atoms, and the modes are averaged over its domains, so any splitting that it causes is left out.", "The lines are at their harmonic, transverse frequencies. Stability away from Γ wasn't calculated. Intensities are areas, averaged over directions and for a mole of the formula as it's written. A relative one has the largest as 100, and is null where symmetry forbids the line. Brackets give the direction of the field that is absorbed. Only the main shares of the kinetic energy are given.", "The remaining notes are on the crystal's structure and ground state.", "r²SCAN binds monovalent Cu in oxides too weakly against divalent Cu and the metal, by about 0.1 eV for each Cu atom in our test against measurement. So it makes Cu₂O unstable against CuO and Cu, though the real one is stable.", "r²SCAN can choose the wrong magnetic order, or give one to a crystal that really has none."], "caution": "Some of these results are doubtful; see the notes after them.", "structure": {"origin_choice": 2, "cell": {"a": 5.871, "c": 10.718}, "sites": [["Ag", "8c", 0, 0, 0], ["Cu", "8d", 0, 0, 0.5], ["O", "4b", 0, 0.25, 0.375], ["O", "8e", 0, 0.25, 0.1372]], "relaxed_in": "r²SCAN", "starting_structure": "a measured one from the Crystallography Open Database"}, "values": {"infrared_active_lines": 13, "strongest_line_cm-1": 481, "its_intensity_km_per_mol": 593, "total_intensity_km_per_mol": 2172, "highest_polar_longitudinal_frequency_cm-1": 652, "lines": [{"frequency_cm-1": 39, "symmetry": "Eu (⊥ c)", "relative_intensity": 0, "raman_active": false, "kinetic_energy": "Ag 89%"}, {"frequency_cm-1": 69, "symmetry": "A1u", "relative_intensity": null, "raman_active": false, "kinetic_energy": "Ag 96%"}, {"frequency_cm-1": 73, "symmetry": "B2u", "relative_intensity": null, "raman_active": false, "kinetic_energy": "Ag 95%"}, {"frequency_cm-1": 75, "symmetry": "B1u", "relative_intensity": null, "raman_active": false, "kinetic_energy": "Ag 100%"}, {"frequency_cm-1": 79, "symmetry": "Eu (⊥ c)", "relative_intensity": 0, "raman_active": false, "kinetic_energy": "Ag 68%, O 17%"}, {"frequency_cm-1": 96, "symmetry": "Eu (⊥ c)", "relative_intensity": 0, "raman_active": false, "kinetic_energy": "Ag 54%, Cu 36%"}, {"frequency_cm-1": 100, "symmetry": "A2u (∥ c)", "relative_intensity": 0, "raman_active": false, "kinetic_energy": "Ag 79%, Cu 16%"}, {"frequency_cm-1": 134, "symmetry": "B2u", "relative_intensity": null, "raman_active": false, "kinetic_energy": "Ag 69%, Cu 20%"}, {"frequency_cm-1": 139, "symmetry": "B1u", "relative_intensity": null, "raman_active": false, "kinetic_energy": "Cu 100%"}, {"frequency_cm-1": 159, "symmetry": "A1u", "relative_intensity": null, "raman_active": false, "kinetic_energy": "Cu 96%"}, {"frequency_cm-1": 159, "symmetry": "Eu (⊥ c)", "relative_intensity": 0, "raman_active": false, "kinetic_energy": "Cu 81%"}, {"frequency_cm-1": 202, "symmetry": "Eu (⊥ c)", "relative_intensity": 0, "raman_active": false, "kinetic_energy": "Cu 90%"}, {"frequency_cm-1": 203, "symmetry": "A2u (∥ c)", "relative_intensity": 0, "raman_active": false, "kinetic_energy": "Cu 54%, Ag 39%"}, {"frequency_cm-1": 286, "symmetry": "B2u", "relative_intensity": null, "raman_active": false, "kinetic_energy": "Cu 82%, Ag 18%"}, {"frequency_cm-1": 306, "symmetry": "Eg", "relative_intensity": null, "raman_active": true, "kinetic_energy": "O 100%", "motion": "stretches Cu–O"}, {"frequency_cm-1": 320, "symmetry": "A2u (∥ c)", "relative_intensity": 0, "raman_active": false, "kinetic_energy": "Cu 77%, Ag 22%"}, {"frequency_cm-1": 327, "symmetry": "B2u", "relative_intensity": null, "raman_active": false, "kinetic_energy": "Cu 87%"}, {"frequency_cm-1": 364, "symmetry": "Eg", "relative_intensity": null, "raman_active": true, "kinetic_energy": "O 100%"}, {"frequency_cm-1": 392, "symmetry": "B1g", "relative_intensity": null, "raman_active": true, "kinetic_energy": "O 100%", "motion": "stretches Cu–O"}, {"frequency_cm-1": 416, "symmetry": "Eu (⊥ c)", "relative_intensity": 62, "raman_active": false, "kinetic_energy": "O 82%, Cu 17%", "motion": "stretches Cu–O"}, {"frequency_cm-1": 476, "symmetry": "Eg", "relative_intensity": null, "raman_active": true, "kinetic_energy": "O 100%", "motion": "stretches Cu–O"}, {"frequency_cm-1": 481, "symmetry": "Eu (⊥ c)", "relative_intensity": 100, "raman_active": false, "kinetic_energy": "O 83%, Ag 16%"}, {"frequency_cm-1": 518, "symmetry": "A2u (∥ c)", "relative_intensity": 94, "raman_active": false, "kinetic_energy": "O 86%", "motion": "stretches Cu–O"}, {"frequency_cm-1": 545, "symmetry": "A1g", "relative_intensity": null, "raman_active": true, "kinetic_energy": "O 100%", "motion": "stretches Cu–O"}, {"frequency_cm-1": 550, "symmetry": "Eu (⊥ c)", "relative_intensity": 75, "raman_active": false, "kinetic_energy": "O 80%, Cu 19%", "motion": "stretches Cu–O"}, {"frequency_cm-1": 602, "symmetry": "B1g", "relative_intensity": null, "raman_active": true, "kinetic_energy": "O 100%", "motion": "stretches Cu–O"}, {"frequency_cm-1": 624, "symmetry": "B2u", "relative_intensity": null, "raman_active": false, "kinetic_energy": "O 86%", "motion": "stretches Cu–O"}, {"frequency_cm-1": 640, "symmetry": "A2u (∥ c)", "relative_intensity": 33, "raman_active": false, "kinetic_energy": "O 89%", "motion": "stretches Cu–O"}]}, "ground_state": {"method": "r²SCAN", "program": "dft", "energy_above_hull_meV_per_atom": 8, "magnetic_order": "antiferromagnetic"}, "notes_on_the_results": {"notes": ["HSE06 gave no electronic permittivity. The response to a field didn't converge with the k-points of our usual mesh, and no finer one was run. So PBEsol stood in for HSE06, with a U of 7 eV on Cu. In our tests PBEsol+U's value was 8 to 34% above HSE06's in seven magnets, and 81% in one with a narrow gap, so it doesn't compare well with another crystal's in HSE06.", "By symmetry, the optical modes are A1g + 2B1g + 3Eg, seen in Raman spectra alone; 5A2u + 8Eu, seen in infrared spectra alone; and 2A1u + 2B1u + 5B2u, seen in neither.", "The second strongest line, at 518 cm⁻¹, is 94% as strong as the strongest, so a small error could make them change places.", "The Born charges, as means over directions and each element's atoms, are 0.94 for Ag, 1.74 for Cu and −1.79 for O. A line's dipole needn't follow from the mean Born charges, since their principal values run from 0.40 to 1.82 for Ag and from 0.67 to 2.76 for Cu.", "The remaining notes are on the crystal's structure and ground state.", "In its magnetic order, a distortion strains the crystal by up to 1.0% and shifts atoms by up to 0.02 Å, which is averaged out in the structure that is given.", "Without a U, the gap in r²SCAN of a compound with moments on an open d shell can be several times too narrow."]}, "run_times": {"this_property": ["r²SCAN finite-difference Γ-point phonons with their ground state (28 atoms, 60 k-points, spin-polarised): 50 min on 16 vCPUs (AMD EPYC).", "r²SCAN single point with Berry-phase polarisation, 23 runs (28 atoms, 180 k-points, spin-polarised): 4.0 to 13 min each on 16 vCPUs (AMD EPYC), summing to 3.8 h.", "HSE06 single point (28 atoms, 36 k-points, spin-polarised): 2.2 min on 16 vCPUs (AMD EPYC).", "HSE06 DFPT permittivity and Born charges with their ground state (28 atoms, 36 k-points, spin-polarised): 78 min on 32 vCPUs (AMD EPYC).", "PBEsol+U single point, 2 runs (28 atoms, 32 k-points, spin-polarised): 20 to 23 s each on 4 vCPUs (AMD EPYC).", "PBEsol+U single point (28 atoms, 128 k-points, spin-polarised): 28 s on 16 vCPUs (AMD EPYC).", "PBEsol+U search for the lowest filling of the orbitals (28 atoms, 8 k-points, spin-polarised, light settings): 29 s on 4 vCPUs (AMD EPYC).", "PBEsol+U single point with band energies, 2 runs (28 atoms, 128 k-points, spin-polarised): 36 s (bands at 15 k-points) and 62 s (bands at 76 k-points) on 16 vCPUs (AMD EPYC).", "PBEsol+U DFPT permittivity and Born charges with their ground state (28 atoms, 60 k-points, 1,296-point k-mesh for the field's response in a reduced basis, spin-polarised): 34 min on 32 vCPUs (Intel Xeon).", "Together these used 136 vCPU-hours."]}}